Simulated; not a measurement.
{"material": "amorphous Al₅₁B₃₂Zr₁₇ oxide", "family": "silicate glasses and oxynitrides", "design": {"base": "Al", "second": "Zr", "second_percent": 17, "third": "B", "third_percent": 32, "fourth": null, "fourth_percent": 0, "nitrogen": 0}, "nominal_atomic_percent": {"Al": 19.73, "B": 12.38, "O": 61.32, "Zr": 6.58}, "method": "One cell of this glass, which learned potentials quenched from the melt and DFT then relaxed. One cell's values scatter about the glass's. Springs kept the hot anions from pairing. So fast a quench leaves more disorder than a real glass has, and the composition may really crystallise or unmix. VASP then calculated the cells in r²SCAN+rVV10 at one k-point, without spin. A cell counts as relaxed if no force is over 0.15 eV/Å. A learned potential proposes how the ions follow a strain or a field, and directions in which it slides are pinned. That can leave one cell's modulus a fifth too high. The moduli are Voigt's averages, an upper bound. Neighbours are counted within 1.32 times the cation's usual distance to its three nearest anions, and their means are over the cations. The mean bond length averages each kind of bond's median. The formation energy is from the elements' crystals and molecules, whose runs had their own cutoff and k-meshes, with no correction. The electrons' responses are plain r²SCAN's. The spectrum is of independent electrons on a finer mesh, with the empty bands raised by HSE06's shift. Tauc's line is fitted where α is 30,000 to 200,000 per cm, and no gap is given where it ends well below the cells' lowest transitions. The index is at 633 nm, from ε∞ in a finite field, with that spectrum's dispersion.", "check_against_measurements": {"summary": "Against measurements on dense films and bulk glasses of oxides and oxynitrides, this method's mean error, and its root-mean-square error in a change, were: density 1% low and 5% (45 cases); Young's modulus 18% low and 21% (29 cases); index 1% high and 3% (34 cases); dielectric constant κ 3% low and 37% (76 cases); Tauc gap 13% low and 23% (31 cases, and 1 with no value). Over amorphous materials of all sorts, they were 1% high and 2% for 50 bond lengths, and 1% high and 13% for 53 coordination numbers. No formation energy or thermal conductivity was compared.", "properties": {"density": {"bar": "met", "least_change_taken_as_resolved": "12%"}, "Young's modulus": {"bar": "missed, with an error in a change of 21% (23% among films), against a bar of 11% and 64% for predicting no change", "least_change_taken_as_resolved": "26%"}, "refractive index": {"bar": "missed, with an error in a change of 4.1% among films, against a bar of 3.5% and 19% for predicting no change", "least_change_taken_as_resolved": "7%"}, "dielectric constant κ": {"bar": "missed, with an error in a change of 37% (45% among films), against a bar of 15% and 90% for predicting no change", "least_change_taken_as_resolved": "45%"}, "Tauc gap": {"bar": "missed, with an error in a change of 23%, against a bar of 9% and 39% for predicting no change", "least_change_taken_as_resolved": "26%"}, "mean bond length": {"bar": "missed, with an error in a change of 2.7% among films, against a bar of 2% and 22% for predicting no change", "least_change_taken_as_resolved": "4%"}, "mean coordination number": {"bar": "missed, with an error in a change of 13% (15% among films), against a bar of 10% and 69% for predicting no change", "least_change_taken_as_resolved": "17%"}}}, "atoms_in_the_cell": {"Al": 19, "B": 13, "O": 60, "Zr": 6}, "density_g_per_cm3": 3.383, "youngs_modulus_gpa": 129.371, "mean_coordination": 4.526, "mean_bond_length_angstrom": 1.812, "formation_energy_ev_per_atom": -3.045, "static_dielectric_constant": 9.159, "refractive_index": 1.75, "tauc_gap_ev": 5.413, "bulk_modulus_gpa": 95.144, "shear_modulus_gpa": 50.799, "electronic_dielectric_constant": 3.004, "hse06_gap_between_levels_at_gamma_ev": 5.149, "failures": [], "structure_from_the_learned_potential": {"cubic_cell_side_angstrom": 10.209, "positions_angstrom": {"Al": [[6.424, 2.283, 2.923], [8.303, 4.823, 1.842], [0.637, 7.286, 2.749], [3.811, 7.383, 8.496], [0.349, 0.868, 0.912], [6.903, 8.852, 9.161], [1.304, 4.6, 7.1], [6.211, 3.617, 0.142], [4.185, 4.035, 8.076], [3.198, 7.656, 1.394], [1.603, 3.363, 9.546], [4.784, 0.583, 1.935], [10.207, 7.411, 7.339], [7.503, 1.288, 0.074], [5.577, 6.385, 9.928], [0.728, 4.339, 4.002], [7.334, 0.562, 7.251], [6.977, 9.454, 3.91], [6.211, 3.751, 5.753]], "B": [[8.471, 3.942, 6.381], [5.03, 0.923, 6.196], [0.111, 9.137, 5.125], [0.427, 1.42, 4.751], [2.013, 3.325, 1.614], [9.549, 9.588, 2.949], [8.786, 3.075, 3.965], [6.801, 6.865, 5.109], [4.261, 8.863, 6.14], [8.215, 7.441, 1.313], [9.862, 1.552, 8.096], [0.868, 9.779, 8.892], [8.013, 8.583, 6.369]], "O": [[4.007, 8.799, 4.804], [9.0, 0.56, 0.308], [9.465, 5.053, 0.573], [6.125, 1.687, 6.453], [7.428, 7.288, 6.2], [9.227, 6.511, 8.487], [0.999, 2.517, 1.065], [4.979, 9.84, 6.766], [6.392, 7.686, 4.047], [9.501, 8.412, 6.107], [1.503, 8.909, 5.317], [3.531, 1.501, 2.799], [7.669, 6.468, 2.154], [3.71, 7.794, 6.805], [7.405, 4.213, 7.2], [4.34, 5.717, 8.698], [7.451, 9.674, 5.603], [9.719, 4.291, 6.783], [9.224, 4.345, 3.287], [5.041, 3.13, 9.232], [7.893, 9.03, 7.726], [8.671, 1.654, 7.472], [2.729, 7.597, 9.831], [0.436, 0.433, 7.914], [2.495, 3.494, 7.969], [1.384, 6.409, 6.783], [10.099, 2.66, 4.472], [8.004, 3.421, 5.191], [2.78, 3.83, 0.635], [2.038, 3.696, 2.946], [0.077, 2.645, 8.825], [7.811, 2.977, 10.002], [5.878, 0.505, 3.376], [9.615, 7.601, 1.366], [1.777, 1.42, 4.677], [3.984, 1.264, 5.441], [6.854, 5.25, 9.84], [0.843, 6.128, 4.069], [1.884, 4.191, 5.426], [1.414, 10.186, 10.048], [6.644, 0.39, 9.045], [7.441, 8.033, 0.391], [4.546, 3.93, 6.329], [4.752, 6.605, 1.333], [9.91, 0.325, 5.041], [9.916, 8.501, 3.788], [6.489, 5.535, 4.934], [8.113, 2.22, 3.144], [0.458, 0.068, 2.491], [0.914, 4.966, 8.963], [8.241, 9.691, 2.723], [5.402, 7.945, 9.067], [3.87, 5.869, 4.0], [5.438, 3.317, 4.04], [6.566, 4.127, 1.945], [1.669, 6.475, 1.495], [2.27, 8.076, 3.065], [6.029, 1.683, 1.198], [0.67, 8.423, 8.631], [3.899, 9.327, 1.761]], "Zr": [[8.822, 4.499, 8.915], [3.395, 3.013, 4.594], [5.583, 5.764, 3.052], [2.713, 10.022, 3.729], [0.682, 6.712, 10.006], [2.5, 6.998, 5.017]]}}, "structure_relaxed_by_dft": {"cubic_cell_side_angstrom": 10.198, "positions_angstrom": {"Al": [[6.419, 2.274, 2.914], [8.295, 4.812, 1.845], [0.634, 7.276, 2.751], [3.794, 7.373, 8.491], [0.346, 0.875, 0.915], [6.891, 8.848, 9.152], [1.299, 4.6, 7.1], [6.207, 3.61, 0.136], [4.178, 4.02, 8.066], [3.188, 7.639, 1.406], [1.598, 3.361, 9.54], [4.776, 0.584, 1.906], [0.005, 7.41, 7.339], [7.498, 1.284, 0.07], [5.565, 6.378, 9.913], [0.722, 4.344, 4.011], [7.32, 0.567, 7.24], [6.951, 9.433, 3.9], [6.201, 3.739, 5.749]], "B": [[8.462, 3.922, 6.388], [5.018, 0.922, 6.179], [0.121, 9.132, 5.124], [0.434, 1.424, 4.745], [2.012, 3.325, 1.619], [9.527, 9.576, 2.948], [8.774, 3.068, 3.971], [6.794, 6.841, 5.109], [4.266, 8.844, 6.138], [8.201, 7.442, 1.317], [9.855, 1.559, 8.076], [0.88, 9.783, 8.883], [8.008, 8.572, 6.362]], "O": [[4.018, 8.775, 4.799], [8.997, 0.551, 0.284], [9.454, 5.046, 0.579], [6.113, 1.693, 6.432], [7.426, 7.271, 6.197], [9.216, 6.519, 8.489], [0.992, 2.521, 1.066], [4.969, 9.833, 6.767], [6.384, 7.666, 4.044], [9.497, 8.406, 6.104], [1.516, 8.91, 5.314], [3.53, 1.516, 2.761], [7.654, 6.455, 2.145], [3.706, 7.775, 6.801], [7.389, 4.202, 7.201], [4.326, 5.705, 8.689], [7.439, 9.666, 5.587], [9.711, 4.288, 6.782], [9.206, 4.345, 3.294], [5.042, 3.115, 9.214], [7.879, 9.023, 7.718], [8.662, 1.657, 7.449], [2.72, 7.592, 9.831], [0.447, 0.439, 7.893], [2.487, 3.491, 7.964], [1.383, 6.408, 6.784], [10.092, 2.67, 4.482], [7.991, 3.402, 5.195], [2.782, 3.827, 0.636], [2.027, 3.703, 2.951], [0.078, 2.648, 8.813], [7.809, 2.972, 9.99], [5.862, 0.498, 3.355], [9.606, 7.595, 1.373], [1.783, 1.429, 4.65], [3.984, 1.241, 5.393], [6.846, 5.247, 9.825], [0.836, 6.126, 4.074], [1.885, 4.198, 5.428], [1.425, 0.004, 10.04], [6.635, 0.399, 9.026], [7.422, 8.039, 0.398], [4.531, 3.916, 6.318], [4.745, 6.595, 1.329], [9.901, 0.329, 5.032], [9.91, 8.491, 3.786], [6.474, 5.512, 4.933], [8.108, 2.207, 3.143], [0.44, 0.081, 2.491], [0.913, 4.965, 8.96], [8.215, 9.653, 2.712], [5.396, 7.932, 9.047], [3.868, 5.861, 3.993], [5.437, 3.3, 4.035], [6.563, 4.11, 1.938], [1.669, 6.457, 1.506], [2.273, 8.069, 3.062], [6.031, 1.678, 1.186], [0.673, 8.424, 8.628], [3.902, 9.308, 1.756]], "Zr": [[8.812, 4.503, 8.912], [3.39, 3.017, 4.578], [5.587, 5.758, 3.04], [2.741, 10.02, 3.733], [0.683, 6.713, 10.004], [2.507, 6.988, 5.014]]}}, "run_times": ["melt and quench on the learned potential PET-MAD-S 1.6 (with VASP's single points, to correct its pressure), 6 runs (98 to 101 atoms): 5,111 to 5,796 s each on 4 vCPUs (AMD EPYC).", "r²SCAN+rVV10 relaxation in VASP, 6 runs (98 to 101 atoms): 185 to 480 s each on 16 vCPUs (AMD EPYC, Intel Xeon).", "r²SCAN response to a field in VASP, 4 runs (98 to 101 atoms): 895 to 1,397 s each on 16 vCPUs (AMD EPYC).", "r²SCAN+rVV10 force constants in VASP, 4 runs (98 to 101 atoms): 408 to 605 s each on 16 vCPUs (AMD EPYC).", "r²SCAN+rVV10 elastic constants in VASP, 6 runs (98 to 101 atoms): 699 to 1,304 s each on 16 vCPUs (AMD EPYC).", "HSE06 levels in VASP, 4 runs (98 to 101 atoms): 100 to 152 s each on 16 vCPUs (AMD EPYC, Intel Xeon).", "r²SCAN optical spectrum in VASP, 4 runs (98 to 101 atoms): 327 to 474 s each on 16 vCPUs (AMD EPYC, Intel Xeon)."]}